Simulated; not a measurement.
{"formula": "NbON", "space_group": "P2_1/c", "property": "electronic permittivity and Born charges", "method": {"name": "HSE06 perturbation theory, with the ions held, on the structure from r²SCAN", "program": "dft", "known_error": "In our tests of HSE06 on 19 crystals without moments, the electronic permittivity was typically 2% from the measured one, and at worst 35% too low."}, "notes": ["Those differ slightly, which adds to the error of any difference between the runs, and can by itself fail a check.", "The indices and the reflectance, at normal incidence, hold well below the gap and above the vibrations, and the polarisability is by Clausius and Mossotti's relation. A single permittivity is a mean over directions, and the single index and the reflectance follow from the mean electronic permittivity. The principal indices are listed lowest first, and the birefringence is their spread.", "Tensors have x along a and y in the plane of a and b, and a Born tensor is that of the atom at its site's listed position, with a row for each direction of the field.", "The structure's stability wasn't tested in HSE06.", "The remaining notes are on the crystal's structure and ground state.", "The gap in r²SCAN is typically 20 to 30% too narrow, by our tests."], "caution": "Some of these results are doubtful; see the notes after them.", "structure": {"cell": {"a": 4.982, "b": 5.04, "c": 5.197, "beta": 99.72}, "sites": [["Nb", "4e", 0.2074, 0.0483, 0.2804], ["O", "4e", 0.4394, 0.1782, 0.6503], ["N", "4e", 0.0547, 0.7451, 0.5253]], "relaxed_in": "r²SCAN", "starting_structure": "a measured one from the Crystallography Open Database"}, "values": {"electronic_permittivity": 8.4, "refractive_index": 2.9, "principal_refractive_indices": [2.755, 2.894, 3.041], "birefringence": 0.286, "reflectance_below_the_gap": 0.237, "electronic_polarisability_Å3_per_formula_unit": 5.46, "electronic_permittivity_tensor": [[7.61, 0, -0.12], [0, 9.25, 0], [-0.12, 0, 8.36]], "born_charges_e": [{"site": "Nb", "mean": 6.5, "tensor": [[6.29, 0.55, -0.09], [0.41, 7.19, 0.17], [-0.05, -0.31, 6.01]]}, {"site": "O", "mean": -2.99, "tensor": [[-3.85, 1.75, -0.13], [1.71, -2.97, -0.83], [-0.28, -0.67, -2.17]]}, {"site": "N", "mean": -3.5, "tensor": [[-2.44, 0.38, 0.23], [0.62, -4.22, 0.51], [0.33, 0.49, -3.85]]}]}, "ground_state": {"method": "r²SCAN", "program": "dft", "energy_above_hull_meV_per_atom": 0, "magnetic_order": "none"}, "notes_on_the_results": {"notes": ["The field's k-mesh was a little too coarse. So HSE06's response is corrected by two thirds of the change that r²SCAN shows from that mesh to a converged one, since HSE06's electronic permittivity changed by about that share in our tests. Uncorrected, the mean electronic permittivity is 8.22."]}, "run_times": {"this_property": ["HSE06 single point (12 atoms, 36 k-points): 13 s on 16 vCPUs (AMD EPYC).", "HSE06 DFPT permittivity and Born charges with their ground state (12 atoms, 36 k-points): 5.1 min on 16 vCPUs (AMD EPYC).", "r²SCAN DFPT permittivity and Born charges with their ground state (12 atoms, 36 k-points): 26 s on 16 vCPUs (AMD EPYC).", "r²SCAN DFPT permittivity and Born charges with their ground state (12 atoms, 120 k-points, further k-points of its own for the field's response): 11 s on 16 vCPUs (AMD EPYC).", "Together these used 95 vCPU-minutes."]}}